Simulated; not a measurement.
{"formula": "CoNi7", "space_group": "P-6m2", "property": "orbital make-up of the electronic states", "method": {"name": "r²SCAN, with Löwdin's projections of the states", "program": "our DFT code", "known_error": "In our tests on 61 crystals, our DFT code and VASP agreed within 0.05 eV on a centre and 1 point on a share nine times in ten, but another choice of orbitals often changes a share by 10 to 60% of itself, and typically moves a centre by 0.1 eV, or by 0.3 for an early metal's d and 0.7 for a metal's p."}, "notes": ["Our DFT code projects the states on free atoms' orbitals, made orthogonal by Löwdin's method, and our own script averages over energy, so counts and shares are approximate.", "A shell's centre is the mean energy of the middle 80% of its filled states, over all its element's atoms, and its marks are the means around their 10% and 90% points. Its count includes its share of the bonds, so a formally empty shell has one too.", "Energies are from the Fermi level, and states are counted down to −12 eV. A shell may have gaps between its marks, so its centre is a mean and needn't be a level. Weight in a distant band can pull a mark far out, and the centre too.", "Densities of states are of both spins, and are converged to about 5%, except beside narrow peaks and in dips. Those at the Fermi level are averaged over about 0.1 eV, so beside a steep edge they take in its tail.", "The rest of the states lies in shells that aren't named, such as most elements' outer s, or in no orbital, as between the atoms. Most metals' empty p shells aren't projected on, so their neighbours' counts and shares take in part of that weight.", "The remaining notes are on the crystal's structure and ground state.", "r²SCAN puts the magnetic metals Cr, Fe and Co too low in energy beside many of their compounds, so one that has been made can seem unstable, most of all where that element is among its competing phases.", "r²SCAN can give a metal moments that are too large, or that the real one lacks, and can choose the wrong order."], "caution": "The crystal's structure or ground state is in some doubt; see the notes after the results.", "values": {"filled_shells": {"Co 3d": {"electrons_per_atom": 7.7, "centre_eV": -3.11, "lower_mark_eV": -5.1, "upper_mark_eV": -0.9}, "Ni 3d": {"electrons_per_atom": 8.8, "centre_eV": -2.41, "lower_mark_eV": -4.4, "upper_mark_eV": -0.8}}, "states_at_the_fermi_level_per_eV_per_atom": 1.56, "mean_states_per_eV_per_atom_in_ranges_from_the_fermi_level": {"−1.5 to 0 eV": 1.68, "−0.3 to 0 eV": 1.39, "0 to 0.3 eV": 1.55, "0 to 1.5 eV": 0.78}, "shares_at_the_fermi_level_percent": {"Ni 3d": 84, "Co 3d": 11, "the rest": 6}, "states_at_the_fermi_level_per_eV_per_atom_of_its_element": {"Co 3d": 1.34, "Ni 3d": 1.49}}, "structure": {"cell": {"a": 4.915, "c": 4.034}, "sites": [["Co", "1a", 0, 0, 0], ["Ni", "1d", "1/3", "2/3", 0.5], ["Ni", "3j", 0.4999, 0.5001, 0], ["Ni", "3k", 0.8335, 0.1665, 0.5]], "relaxed_in": "r²SCAN", "starting_structure": "a calculated one from the Alexandria database"}, "ground_state": {"method": "r²SCAN", "program": "our DFT code", "energy_above_hull_meV_per_atom": 46, "magnetic_order": "ferromagnetic"}, "notes_on_the_results": {"notes": ["Within 1.5 eV of the Fermi level the density of states, per eV and atom and averaged over about 0.1 eV, is highest (3.07) at −1.30 eV. Within 1.5 eV of the Fermi level it is lowest (0.30) at the upper end of that range.", "The remaining notes are on the crystal's structure and ground state.", "Another structure of this formula, one from Alexandria in space group Fm-3m, lies 35 meV per atom below the crystal."]}, "run_times": {"this_property": ["Our DFT code, r²SCAN single point with density of states (8 atoms, 576 k-points, 16×16×16 k-mesh for the density of states, spin-polarised): 70 s on 16 vCPUs (AMD EPYC)."]}}